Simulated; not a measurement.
{"series": "Loss of X from Ge(NMe2)2X2 as a radical, in the gas", "what_changes": "the ligand X", "about": "These values are gathered from the members' own records, and the series may have further members that aren't given here. A pair of members is compared in the methods that have both. The methods disagree on it if two put it in opposite orders, each by more than any stated margin, and it's otherwise too close to tell if one is within that margin. Signs are counted likewise. A percentage is null where the mean size is within the margin. Agreement between methods doesn't show that they're right.", "quantities": [{"quantity": "the reaction's enthalpy at 298 K, in kJ/mol", "methods_and_checks": ["Single points, in Gaussian bases, on PBE0-D3(BJ) structures, with shared vibrational and spin–orbit terms. CCSD(T) is in a triple-zeta basis, with MP2's correction to quadruple zeta. A member may never have been made. The check that follows covers only the members that are marked as within it. On 36 measured main-group bond enthalpies (nearly all to H, halogens or alkyls, and none of them to Ga or In), ωB97M-V is off by a mean of 10 kJ/mol (3.1%), and passes the marks that were set beforehand."], "members": [{"member": "GeH2(NMe2)2 (X = H)", "note": "It's within the check.", "ωB97M-V": 336.0, "PBE0-D3(BJ)": 320.9, "r²SCAN-D4": 315.0, "ωB97M(2)": 340.8, "CCSD(T)": 343.3}, {"member": "GeMe2(NMe2)2 (X = Me)", "note": "It's within the check.", "ωB97M-V": 324.8, "PBE0-D3(BJ)": 312.1, "r²SCAN-D4": 287.8, "ωB97M(2)": 330.2, "CCSD(T)": 327.2}, {"member": "GeCl2(NMe2)2 (X = Cl)", "note": "It's within the check.", "ωB97M-V": 396.8, "PBE0-D3(BJ)": 387.8, "r²SCAN-D4": 378.8, "ωB97M(2)": 400.8, "CCSD(T)": 398.1}, {"member": "Ge(NH2)2(NMe2)2 (X = NH2, amido)", "ωB97M-V": 361.8, "PBE0-D3(BJ)": 345.0, "r²SCAN-D4": 325.1, "ωB97M(2)": 369.4, "CCSD(T)": 367.1}, {"member": "Ge(NMe2)2(OH)2 (X = OH, hydroxo)", "ωB97M-V": 430.6, "PBE0-D3(BJ)": 412.5, "r²SCAN-D4": 400.5, "ωB97M(2)": 439.1, "CCSD(T)": 439.9}, {"member": "Ge(NMe2)2(OiPr)2 (X = OiPr, isopropoxo)", "ωB97M-V": 389.5, "PBE0-D3(BJ)": 366.8, "r²SCAN-D4": 350.4, "ωB97M(2)": 399.2, "CCSD(T)": 405.8}], "agreement": {"margin": 4.0, "all methods": {"on_each_member's_sign": {"agree": 6, "disagree": 0}, "on_each_pair's_order": {"agree": 14, "disagree": 1}}, "PBE0-D3(BJ) against ωB97M-V": {"on_each_member's_sign": {"agree": 6, "disagree": 0}, "on_each_pair's_order": {"agree": 15, "disagree": 0}, "mean_difference": -15.7, "mean_absolute_difference_as_percent_of_the_mean_size": 4.2, "mean_absolute_difference_in_changes_between_members_as_percent_of_their_mean_size": 11.7}, "r²SCAN-D4 against ωB97M-V": {"on_each_member's_sign": {"agree": 6, "disagree": 0}, "on_each_pair's_order": {"agree": 15, "disagree": 0}, "mean_difference": -30.3, "mean_absolute_difference_as_percent_of_the_mean_size": 8.1, "mean_absolute_difference_in_changes_between_members_as_percent_of_their_mean_size": 21.7}, "ωB97M(2) against ωB97M-V": {"on_each_member's_sign": {"agree": 6, "disagree": 0}, "on_each_pair's_order": {"agree": 14, "disagree": 0, "too_close_to_tell": 1}, "mean_difference": 6.67, "mean_absolute_difference_as_percent_of_the_mean_size": 1.8, "mean_absolute_difference_in_changes_between_members_as_percent_of_their_mean_size": 5.7}, "CCSD(T) against ωB97M-V": {"on_each_member's_sign": {"agree": 6, "disagree": 0}, "on_each_pair's_order": {"agree": 14, "disagree": 1}, "mean_difference": 6.98, "mean_absolute_difference_as_percent_of_the_mean_size": 1.9, "mean_absolute_difference_in_changes_between_members_as_percent_of_their_mean_size": 13.2}}}, {"quantity": "the length of the bond that breaks, in Å", "methods_and_checks": ["Relaxed in PBE0-D3(BJ), in the DFT code. On 33 measured gas-phase bond lengths, PBE0-D3(BJ) is off by a mean of 0.009 Å (0.5%), and passes the marks that were set beforehand."], "members": [{"member": "GeH2(NMe2)2 (X = H)", "PBE0-D3(BJ)": 1.539}, {"member": "GeMe2(NMe2)2 (X = Me)", "PBE0-D3(BJ)": 1.948}, {"member": "GeCl2(NMe2)2 (X = Cl)", "PBE0-D3(BJ)": 2.156}, {"member": "Ge(NH2)2(NMe2)2 (X = NH2, amido)", "PBE0-D3(BJ)": 1.831}, {"member": "Ge(NMe2)2(OH)2 (X = OH, hydroxo)", "PBE0-D3(BJ)": 1.778}, {"member": "Ge(NMe2)2(OiPr)2 (X = OiPr, isopropoxo)", "PBE0-D3(BJ)": 1.772}]}]}